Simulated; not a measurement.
{"material": "amorphous Si₅₅Al₃₆Zr₉ oxide", "nominal_atomic_percent": {"Al": 12.77, "O": 64.54, "Si": 19.5, "Zr": 3.19}, "how_its_cells_were_made": "The learned potential PET-MAD-S 1.6 cooled 6 melts of about 100 atoms (starting temperature 3700 to 4200 K) at 81 to 93 K/ps, with its pressure corrected to DFT's, to 45% of their starting temperature, and then to 300 K in a few ps. VASP, in r²SCAN+rVV10 without spin, then relaxed each glass's atoms and volume at 0 K. Springs kept the hot anions from pairing. So fast a quench leaves more disorder than a real glass has, and the composition may really crystallise or unmix.", "cell": "Number 6 of 6. One cell's values scatter about the glass's.", "atoms_in_the_cell": {"Al": 12, "O": 64, "Si": 20, "Zr": 3}, "structure": {"method": "A learned potential's quench, last relaxed in r²SCAN+rVV10 by our DFT code.", "cubic_cell_side_angstrom": 11.168, "positions_angstrom": {"Al": [[10.98, 6.77, 1.12], [9.2, 0.7, 1.03], [8.14, 0.9, 5.54], [4.31, 2.79, 10.66], [1.74, 8.74, 10.16], [8.13, 2.58, 8.39], [2.84, 1.62, 5.94], [2.73, 0.16, 0.71], [5.77, 7.14, 7.21], [2.44, 3.61, 7.55], [6.46, 0.18, 7.37], [0.52, 1.81, 2.64]], "O": [[9.58, 4.4, 2.77], [0.17, 9.55, 5.39], [9.79, 2.09, 8.09], [2.7, 3.42, 5.77], [1.36, 2.88, 3.69], [3.09, 9.37, 8.79], [10.1, 2.08, 1.66], [5.61, 5.58, 7.85], [2.67, 7.41, 10.69], [9.09, 8.33, 4.9], [6.56, 11.06, 5.57], [8.96, 3.61, 5.28], [4.22, 0.91, 5.28], [9.98, 6.76, 9.15], [3.75, 1.05, 10.63], [1.41, 0.7, 5.84], [1.91, 10.44, 10.64], [4.87, 10.78, 7.92], [9.41, 7.64, 1.16], [4.53, 8.28, 6.73], [0.17, 2.66, 10.3], [8.81, 0.43, 10.53], [4.6, 5.64, 10.29], [0.68, 8.61, 8.78], [7.57, 10.52, 8.4], [3.22, 7.86, 3.16], [3.56, 5.94, 1.52], [4.9, 9.84, 3.89], [0.54, 3.76, 1.38], [8.46, 3.74, 0.37], [4.83, 3.37, 9.12], [0.89, 0.78, 8.7], [3.34, 10.28, 1.87], [10.23, 5.3, 0.36], [7.57, 1.54, 1.39], [7.22, 2.25, 9.82], [5.64, 8.29, 8.89], [2.62, 5.31, 3.9], [8.33, 1.27, 3.87], [7.37, 1.71, 7.03], [0.5, 4.7, 5.44], [7.17, 3.51, 3.26], [8.02, 5.89, 4.26], [9.49, 9.2, 9.99], [0.35, 8.34, 0.24], [5.67, 3.06, 0.6], [0.3, 0.32, 3.46], [7.3, 6.84, 10.26], [1.61, 1.51, 1.18], [9.51, 6.15, 6.38], [9.26, 10.9, 5.98], [9.64, 8.78, 7.38], [5.8, 1.11, 3.28], [3.05, 5.05, 8.18], [2.37, 10.03, 4.28], [7.16, 7.35, 6.31], [9.83, 10.3, 1.34], [8.63, 4.31, 8.47], [2.71, 3.47, 10.92], [7.07, 9.49, 10.77], [0.7, 3.42, 7.87], [3.05, 1.92, 7.71], [1.04, 6.56, 2.26], [5.14, 7.83, 0.34]], "Si": [[3.94, 6.7, 0.14], [10.01, 3.85, 1.3], [6.3, 8.09, 10.43], [9.82, 9.42, 5.88], [1.34, 2.91, 0.27], [2.57, 6.44, 2.72], [3.44, 9.46, 3.26], [1.01, 10.77, 4.73], [7.16, 2.69, 0.17], [10.33, 8.28, 8.72], [0.08, 2.15, 8.74], [10.02, 8.97, 0.51], [5.32, 0.1, 4.49], [8.42, 4.36, 3.91], [8.43, 6.94, 5.45], [4.48, 9.18, 8.03], [4.53, 4.93, 8.83], [8.16, 10.31, 9.85], [7.16, 1.9, 3.0], [1.75, 4.14, 4.59]], "Zr": [[10.17, 4.37, 6.67], [2.78, 0.26, 8.94], [8.75, 5.56, 10.05]]}}, "density": {"method": "The volume that VASP's r²SCAN+rVV10 gave after the learned potential's quench.", "known_error": "It was 4% from the measured density (root mean square) in 45 oxide glasses and dense films.", "g_per_cm3": 2.6}, "thermal_conductivity": {"method": "Calculated by the harmonic theory of Allen and Feldman, in r²SCAN+rVV10 without spin, by our plane-wave PAW DFT code. That relaxed the cell's atoms again at its volume, to 0.003 eV/Å, and found its force constants by perturbation theory, at 500 eV and Γ. They were interpolated to 4×4×4 wavevectors, with the long-ranged forces of the Born charges. A mode's diffusivity sums its couplings to the others by the heat flux, and we gave that sum's delta function a Gaussian's standard deviation of 1.5 meV, which is four spacings of the lower half of the modes. The modes have Bose–Einstein statistics, and the structure is frozen at every temperature. Anharmonicity, the long free paths of sound waves, any electrons' heat and a film's interfaces are left out.", "known_error": "It usually reads low, and it failed its check on films. For about 55 bulk oxide glasses at room temperature, it gave a median 0.8 of the measured value, and 0.65 to 1.1 for eight in ten. About a quarter of those were measured as diffusivities, which we multiplied by our own heat capacities. For 19 oxide and nitride films the median was 0.8 too, but that range was 0.5 to 1.6, and it predicted the changes between one laboratory's films no better than assuming none. In–Zn and In–Ga–Zn oxides read 0.45 to 0.75, and no oxide of Hf or Zr could be checked. Other temperatures are nearly unchecked, and the cold values can be much lower still, as Si₃N₄'s was at 100 K.", "at_300_k_w_per_m_k": 0.848, "along_x_y_and_z_at_300_k_w_per_m_k": [0.86, 0.903, 0.781], "by_temperature_w_per_m_k": {"100 K": 0.413, "150 K": 0.575, "200 K": 0.693, "250 K": 0.781, "300 K": 0.848, "400 K": 0.94, "500 K": 0.997, "600 K": 1.03}}, "dielectric_response": {"method": "Perturbation theory in r²SCAN+rVV10 by our DFT code, on a shifted 2×2×2 mesh, with the ions' part from the harmonic modes at Γ. One soft mode can dominate that part in a cell.", "known_error": "These weren't themselves checked against measurements. In 356 oxide cells both constants were a median 2% above those of a method in VASP, whose static constant erred by about 25% against measured oxides. That one was 1.6 to 1.8 times too high for five of nine films with much La or Zr, and only 0.4 to 0.6 of the four highest measured constants, those of Nb₂O₅, SrTa₂O₆, LaLuO₃ and a bismuth borate.", "electronic_dielectric_constant": 2.42, "static_dielectric_constant": 5.7, "mean_born_charges_e": {"Al": 2.67, "O": -1.7, "Si": 3.21, "Zr": 4.19}}, "run_times": ["r²SCAN+rVV10 relaxation, perturbation theory with a field and Allen–Feldman sums in our DFT code (99 atoms): 407 s on 16 vCPUs (AMD EPYC)."]}